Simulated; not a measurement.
{"formula": "NbSn5", "space_group": "Pmma", "property": "electric field gradients and quadrupole couplings", "method": {"name": "r²SCAN", "program": "dft", "known_error": "In our tests on 74 crystals, 83 quadrupole couplings of various elements lay typically 10% from the measured ones, and within 25% four times in five, though small ones can be far off."}, "notes": ["The gradients are for atoms at rest. Vzz is the tensor's principal value of largest size. A coupling is the size of eQVzz/h, for the isotope's tabulated quadrupole moment Q (Stone, IAEA, INDC(NDS)-0833, 2021). A site's number counts its element's sites in the structure's order.", "Spin–orbit coupling is left out, which can move the gradients at and beside Sn. In our tests it moved some heavy elements' by next to nothing, and Bi's in Bi₂Se₃ by over half.", "The remaining notes are on the crystal's structure and ground state.", "r²SCAN puts grey tin, the reference for Sn, about 0.1 eV per atom too far below white tin, the metal (against the real difference in Mehl et al., arXiv:2010.07168). So a metal's formation energy can be about 0.1 eV too high for each Sn atom, as our fit to measured intermetallics also finds, with a wide scatter. That changes its energy above the hull only where elemental Sn is a competing phase."], "caution": "Some of these results are doubtful; see the notes after them.", "values": {"sites": {"Nb": {"Vzz_1e21_V_per_m2": 6.56, "asymmetry": 0.07, "Vzz_axis": "along b", "isotope": "93Nb", "quadrupole_coupling_size_MHz": 50.8, "highest_NQR_line_MHz": 8.45}, "Sn1": {"Vzz_1e21_V_per_m2": -34.0, "asymmetry": 0.34}, "Sn2": {"Vzz_1e21_V_per_m2": -30.1, "asymmetry": 0.01}, "Sn3": {"Vzz_1e21_V_per_m2": -10.2, "asymmetry": 0.21}, "Sn4": {"Vzz_1e21_V_per_m2": 18.7, "asymmetry": 0.6}}}, "structure": {"cell": {"a": 8.746, "b": 3.948, "c": 8.61}, "sites": [["Nb", "2e", 0.25, 0, 0.2028], ["Sn", "2a", 0, 0, 0], ["Sn", "2e", 0.25, 0, 0.5424], ["Sn", "2f", 0.25, 0.5, 0.9397], ["Sn", "4j", 0.0182, 0.5, 0.3163]], "relaxed_in": "r²SCAN", "starting_structure": "a calculated one from the Alexandria database"}, "ground_state": {"method": "r²SCAN", "program": "dft", "energy_above_hull_meV_per_atom": 146, "magnetic_order": "none"}, "notes_on_the_results": {"notes": ["By Löwdin's projections, Nb's d orbitals hold 4.60 electrons, and dxy + dx²−y² − (dxz + dyz)/2 − dz² is +0.15, with z along the axis of Vzz. These counts move charge from anions to cations, so they compare only between sites with like neighbours, and to about 0.03 electron. A positive imbalance makes Vzz more positive, but uneven p orbitals, which aren't counted, often outweigh it.", "At Sn1, Sn2, Sn3 and Sn4, a coarser mesh of k-points may change the gradient by up to a quarter, or by 0.04 × 10²¹ V/m² where it is small.", "The remaining notes are on the crystal's structure and ground state.", "Started from a learned potential's guess instead, DFT relaxes the crystal into another form, with space group Pmma and 24.84 Å³ per atom, which is 11 meV per atom lower, and which the energy above the hull doesn't count."]}, "run_times": {"this_property": ["r²SCAN single point with electric field gradients (12 atoms, 648 k-points): 9 s on 16 vCPUs (AMD EPYC).", "r²SCAN single point with electric field gradients (12 atoms, 288 k-points): 58 s on 4 vCPUs (Intel Xeon).", "r²SCAN single point (12 atoms, 288 k-points): 42 s on 4 vCPUs (Intel Xeon).", "Together these used 9.1 vCPU-minutes."]}}